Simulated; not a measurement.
{"formula": "PdAlIrO6", "space_group": "P-31c", "property": "orbital make-up of the electronic states", "method": {"name": "r²SCAN, with Löwdin's projections of the states", "program": "our DFT code", "known_error": "In our tests on 61 crystals, our DFT code and VASP agreed within 0.05 eV on a centre and 1 point on a share nine times in ten, but another choice of orbitals often changes a share by 10 to 60% of itself, and typically moves a centre by 0.1 eV, or by 0.3 for an early metal's d and 0.7 for a metal's p."}, "notes": ["Our DFT code projects the states on free atoms' orbitals, made orthogonal by Löwdin's method, and our own script averages over energy, so counts and shares are approximate.", "A shell's centre is the mean energy of the middle 80% of its filled states, over all its element's atoms, and its marks are the means around their 10% and 90% points. Its count includes its share of the bonds, so a formally empty shell has one too.", "What a shell has below the lowest energy that is counted, as in the 2s bands of N, O and F, is left out, so its count can be short.", "Energies are from the Fermi level, and states are counted down to −12 eV. A shell may have gaps between its marks, so its centre is a mean and needn't be a level. Weight in a distant band can pull a mark far out, and the centre too.", "Densities of states are of both spins, and are converged to about 5%, except beside narrow peaks and in dips. Those at the Fermi level are averaged over about 0.1 eV, so beside a steep edge they take in its tail.", "The rest of the states lies in shells that aren't named, such as most elements' outer s, or in no orbital, as between the atoms. Most metals' empty p shells aren't projected on, so their neighbours' counts and shares take in part of that weight.", "These states are calculated without spin–orbit coupling, which would split Ir 5d.", "The remaining notes are on the crystal's structure and ground state.", "Without a U, r²SCAN can turn an insulating oxide or halide with moments into a metal.", "The magnetic orders were compared without spin–orbit coupling, which is strong on Ir, and can change which is lowest.", "r²SCAN can give a metal moments that are too large, or that the real one lacks, and can choose the wrong order."], "caution": "The crystal's structure or ground state is in some doubt; see the notes after the results.", "structure": {"cell": {"a": 4.93, "c": 8.533}, "sites": [["Pd", "2b", 0, 0, 0], ["Al", "2c", "1/3", "2/3", 0.25], ["Ir", "2d", "2/3", "1/3", 0.25], ["O", "12i", 0.0092, 0.3544, 0.1293]], "relaxed_in": "r²SCAN", "starting_structure": "a calculated one from the Alexandria database"}, "values": {"filled_shells": {"Pd 4d": {"electrons_per_atom": 8.0, "centre_eV": -3.98, "lower_mark_eV": -7.2, "upper_mark_eV": -1.4}, "Al 3p": {"electrons_per_atom": 0.6, "centre_eV": -5.48, "lower_mark_eV": -7.7, "upper_mark_eV": -2.4}, "Ir 5d": {"electrons_per_atom": 6.3, "centre_eV": -4.63, "lower_mark_eV": -7.7, "upper_mark_eV": -0.5}, "O 2p": {"electrons_per_atom": 4.9, "centre_eV": -4.14, "lower_mark_eV": -7.4, "upper_mark_eV": -1.2}}, "states_at_the_fermi_level_per_eV_per_atom": 0.32, "mean_states_per_eV_per_atom_in_ranges_from_the_fermi_level": {"−1.5 to 0 eV": 0.45, "−0.3 to 0 eV": 0.51, "0 to 0.3 eV": 0.2, "0 to 1.5 eV": 0.36}, "shares_at_the_fermi_level_percent": {"O 2p": 55, "Ir 5d": 27, "Pd 4d": 14, "the rest": 4}, "states_at_the_fermi_level_per_eV_per_atom_of_its_element": {"Pd 4d": 0.42, "Al 3p": 0.011, "Ir 5d": 0.78, "O 2p": 0.26}}, "ground_state": {"method": "r²SCAN", "program": "our DFT code", "energy_above_hull_meV_per_atom": 84, "magnetic_order": "ferromagnetic", "kind_of_order_is_decided_in_this_method": false}, "notes_on_the_results": {"notes": ["Within 1.5 eV of the Fermi level the density of states, per eV and atom and averaged over about 0.1 eV, is highest (0.57) at −0.20 eV. Within 1.5 eV of the Fermi level it is lowest (0.17) at +0.20 eV.", "The remaining notes are on the crystal's structure and ground state.", "The magnetic order is undecided, since the lowest states are too close to rank with confidence.", "The Ir ions lie on a symmetry axis and, by a rough count from the net moment, may have their d level partly filled. Uniform strains that split it led to no clearly lower state, but no run started from a Jahn–Teller distortion that alternates from ion to ion. So r²SCAN could have missed a gap that needs such a distortion, or an order of the orbitals or charges."]}, "run_times": {"this_property": ["Our DFT code, r²SCAN single point with density of states (18 atoms, 256 k-points, 1,800-point k-mesh for the density of states, spin-polarised): 40 s on 16 vCPUs (AMD EPYC)."]}}